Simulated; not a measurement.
{"formula": "MoPd4Pt4", "space_group": "I4/mmm", "property": "electric field gradients and quadrupole couplings", "method": {"name": "r²SCAN", "program": "our DFT code", "known_error": "These runs use's own PAW data, which differ from the ground state's."}, "notes": ["The gradients are for atoms at rest. Vzz is the tensor's principal value of largest size. A coupling is the size of eQVzz/h, for the isotope's tabulated quadrupole moment Q (Stone, IAEA, INDC(NDS)-0833, 2021).", "Spin–orbit coupling is left out, which can move the gradients at and beside Pt. In our tests it moved some heavy elements' by next to nothing, and Bi's in Bi₂Se₃ by over half.", "We haven't compared a gradient at Pt with measurement, so the known error doesn't cover it."], "caution": "Some of these results are doubtful; see the notes after them.", "structure": {"cell": {"a": 8.314, "c": 3.926}, "sites": [["Mo", "2a", 0, 0, 0], ["Pd", "8i", 0.3294, 0, 0], ["Pt", "8h", 0.3379, 0.3379, 0]], "relaxed_in": "r²SCAN", "starting_structure": "a calculated one from the Alexandria database"}, "values": {"sites": {"Mo": {"Vzz_1e21_V_per_m2": -3.77, "asymmetry": 0.0, "isotope": "95Mo", "quadrupole_coupling_size_MHz": 2.01, "highest_NQR_line_MHz": 0.602}, "Pd": {"Vzz_1e21_V_per_m2": 4.72, "asymmetry": 0.36, "isotope": "105Pd", "quadrupole_coupling_size_MHz": 75.3, "highest_NQR_line_MHz": 22.0}, "Pt": {"Vzz_1e21_V_per_m2": -9.88, "asymmetry": 0.26, "Vzz_axis": "at right angles to c"}}}, "ground_state": {"method": "r²SCAN", "program": "our DFT code", "energy_above_hull_meV_per_atom": 0, "magnetic_order": "none"}, "repeats": [{"of": "a calculation of field gradients", "report": ["Electric field gradients at Pt, by VASP in r²SCAN, for the crystal at rest. Vzz is the tensor's principal value of largest size, in 10²¹ V/m², and η its asymmetry. Every atom is held where it was in our DFT code's calculation of the field gradients.", "Pt: Vzz = −8.66 at right angles to c and η = 0.52.", "Vzz at other sites: Mo −3.62, Pd +4.27.", "Spin–orbit coupling is left out, which can move the gradients at and beside Pt.", "The number of sites follows from the structure, which the repeat holds, so it isn't checked.", "In our repeats of about 150 crystals, VASP's gradients of over 10²¹ V/m² at Os to Hg differed in size from those of our DFT code by a median 19%, and were the larger four times in five."]}], "notes_on_the_results": {"notes": ["By Löwdin's projections in our DFT code, Pt's d orbitals hold 8.95 electrons, and dxy + dx²−y² − (dxz + dyz)/2 − dz² is −0.07, with z along the axis of Vzz. These counts move charge from anions to cations, so they compare only between sites with like neighbours, and to about 0.03 electron. A positive imbalance makes Vzz more positive, but uneven p orbitals, which aren't counted, often outweigh it.", "The gradient at Pd and Pt is what is left of large parts that cancel. In our repeats of gradients over 0.3 × 10²¹ V/m² that passed our other checks, our DFT code's and VASP's sizes differed by over a quarter at 3 of 36 sites of Pd.", "At Mo and Pd, a coarser mesh of k-points may change the gradient by up to a quarter, or by 0.04 × 10²¹ V/m² where it is small."]}, "run_times": {"this_property": ["Our DFT code, r²SCAN single point with electric field gradients (9 atoms, 3,000 k-points): 91 s on 4 vCPUs (Intel Xeon).", "Our DFT code, r²SCAN single point with electric field gradients on a coarser k-mesh as a check (9 atoms, 1,440 k-points): 37 s on 4 vCPUs (Intel Xeon).", "Our DFT code, r²SCAN single point (9 atoms, 648 k-points): 37 s on 4 vCPUs (Intel Xeon).", "Together these used 11 vCPU-minutes."]}}